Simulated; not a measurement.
{"formula": "Ca2Hf7O16", "space_group": "R-3", "property": "point defect", "of": {"defect": "O vacancy", "site": ["O", "6c", 0, 0, 0.4263]}, "method": {"name": "r²SCAN supercell at one k-point, searched from several starting structures in PBEsol, relaxed in VASP, given its energies by single points in our DFT code, corrected for its size, and set against HSE06's band edges", "program": "VASP 6.6.1 for the supercells' structures, with our DFT code for their energies, our DFT code for the band edges and the permittivity, and pydefect 0.10.1 for the correction", "known_error": "Seven anion vacancies' levels were 0.6 eV from measured ones on average; formation energies were 0.5 eV off for Schottky and Frenkel pairs, nearly all in halides, and a like calculation of neutral oxygen vacancies was 0.8 eV off. All those tests but the oxygen vacancies' had VASP's energies for the supercells, and not our DFT code's. The cells weren't relaxed again in our DFT code, which would usually change the energies only slightly. A capture's relaxation and emission peak are more sensitive to that."}, "notes": ["The remaining notes are on the crystal's structure and ground state.", "The gap in r²SCAN is typically 20 to 30% too narrow, by our tests."], "caution": "Some of these results are doubtful; see the notes after them.", "values": {"host_band_gap_eV": 5.98, "stable_charges": [2, 0], "further_charges_may_be_stable": true, "transition_levels": [{"charges": "+2/0", "above_valence_band_eV": 4.06, "below_conduction_band_eV": 1.92}], "formation_energy_with_fermi_level_at_valence_band_top_eV": {"+2": -7.58, "+1": -3.37, "0": 0.53}, "formation_energy_with_fermi_level_in_mid_gap_eV": -1.61, "growth_for_these_energies": {"favours_the_defect": "most", "chemical_potentials_from_elements_at_0_K_eV": {"O": -5.67}, "in_equilibrium_with": ["solid HfO₂ from the Materials Project", "solid Hf₆O (structure by analogy)"]}, "opposite_growth": {"chemical_potentials_from_elements_at_0_K_eV": {"O": -1.1}, "in_equilibrium_with": ["O₂ gas at 1000 K and 1 bar"], "adds_to_formation_energy_eV": 4.57}, "capture_of_a_carrier": {"charge_before": 0, "captures": "hole", "zero_phonon_line_eV": 3.9, "relaxation_energy_eV": null, "mean_phonon_energy_meV": null, "huang_rhys_factor": null, "classical_barrier_to_nonradiative_capture_eV": null, "emission_peak_if_radiative_eV": null, "emission_width_at_300_K_eV": null}}, "structure": {"cell": {"a": 6.327, "c": 26.355}, "sites": [["Ca", "6c", 0, 0, 0.3333], ["Hf", "3a", 0, 0, 0], ["Hf", "18f", 0.0016, 0.3725, 0.8859], ["O", "6c", 0, 0, 0.238], ["O", "6c", 0, 0, 0.4263], ["O", "18f", 0.0076, 0.2882, 0.9596], ["O", "18f", 0.0135, 0.2876, 0.1361]], "relaxed_in": "r²SCAN", "starting_structure": "a calculated one from the Materials Project"}, "ground_state": {"method": "r²SCAN", "program": "our DFT code", "energy_above_hull_meV_per_atom": 3, "magnetic_order": "none"}, "notes_on_the_results": {"notes": ["Charges from +2 to −2 were calculated, in a supercell of 75 atoms whose images lie 9.5 Å apart. There, at one mean-value k-point, away from Γ, VASP relaxed twelve defect structures with PBEsol, and then, with r²SCAN, the best at each charge that the defect held. A relaxation stops, often at its first step in the second functional, once it is predicted to gain under 4 meV more in the first or 8 meV in the second, and that gain is counted. One that runs out of steps may have up to 50 meV left. The size correction (after Kumagai and Oba) uses a static permittivity of 18.3 to 18.9 by axis. Of three sites it is on the one that is lowest at a charge of +2, by 0.89 and 1.31 eV in PBEsol. Its other charges were started only there, and on another site its levels may differ. Of the four sites that O has, only three were calculated.", "Aligned by the mean electrostatic potential, HSE06's valence-band top lies 0.70 eV below r²SCAN's, and its conduction-band bottom 0.42 eV above r²SCAN's, whose gap is 4.86 eV with the supercell's settings. These values leave out spin–orbit coupling, which hardly changes the ground state's gap. Unless it is said below, a deep level stays put while those edges move, so its depth changes by that edge's shift.", "The formation energies and levels are from single points in our DFT code with r²SCAN, at the same k-point, on the structures that VASP relaxed: the perfect cell's and the defect's at charges of +2, +1, 0, −1 and −2. The elements' energies are our DFT code's too, as the chemical potentials are. The structures, the spins, the orbitals that decide which states count and the relaxation that follows a capture are VASP's. So are r²SCAN's own gap and band edges above, and the energy by which the perfect crystal traps a carrier, which therefore compares only roughly with the energies here.", "The level (+2/0) takes more than one electron at once (negative U), and there the charge +1 lies 0.16 eV higher.", "At a charge of +2, its 3 nearest Hf (at first 2.08 Å away) move about 0.2 Å outwards, its nearest Ca (at first 2.45 Å away) moves about 0.15 Å outwards, and its 3 nearest O (at first 2.51 Å away) move about 0.35 Å inwards. At a charge of 0, its 3 nearest Hf (at first 2.08 Å away) move about 0.05 Å inwards, its nearest Ca (at first 2.45 Å away) moves about 0.1 Å outwards, and its 3 nearest O (at first 2.51 Å away) move about 0.05 Å inwards. At a charge of −2, its 3 nearest Hf (at first 2.08 Å away) move about 0.15 Å inwards, its nearest Ca (at first 2.45 Å away) moves about 0.05 Å outwards, and its 3 nearest O (at first 2.51 Å away) move by under 0.05 Å on average.", "These energies put the crystal 3 meV per atom above its competing phases of other formulas, which is within the functional's error, so it is taken as level with them, which narrows the chemical potentials' range or fixes them.", "At a charge of 0 the defect can capture a hole from the valence-band top, which frees 3.90 eV. The energy that the atoms then give to phonons is too sensitive to the small forces that were left on the initial structure, so it isn't given, and nor is what follows from it. Any error in HSE06's gap passes into these energies. This capture is at the level (+1/0), 3.90 eV above the valence-band top and 2.07 eV below the conduction-band bottom. That isn't among the levels above, since the state at a charge of +1 misses being stable by 0.16 eV where it comes nearest. In that state, with one unpaired electron and 65% of the atoms' spin on three Hf, its 3 nearest Hf (at first 2.08 Å away) move about 0.05 Å outwards, its nearest Ca (at first 2.45 Å away) moves about 0.1 Å outwards, and its 3 nearest O (at first 2.51 Å away) move about 0.15 Å inwards. The hole is taken from its band's edge, though by this method it first traps itself in this crystal, by 0.66 eV, which would lower the zero-phonon line by as much.", "At a charge of −2, but for the move of the conduction-band bottom to HSE06's, electrons are bound hardly more deeply than in the perfect crystal, if at all, and may lie on the host. So that charge isn't counted. Whether a charge more negative than 0 is stable isn't known, since that turns on an energy that this method can't give.", "These numbers aren't settled, and are only for information. With the Fermi level at the valence-band top, the formation energy came out at 5.12 eV at a charge of −1 and 9.67 eV at −2. Counted from the valence-band top, the runs put the level (0/−2) at 4.57 eV.", "O₂ is taken as no richer than at 1000 K and 1 bar, and all else is at 0 K. With the Fermi level less than 3.79 eV above the valence-band top its energy is below zero, so it would form until it had pushed the Fermi level back.", "HSE06 often makes so wide a gap too narrow, by a few tenths of an eV or, in the widest, by over 2 eV, so levels may lie further from one edge or both than is given, and one just inside the true gap may be missed. The edges' error also passes into the formation energies of charged states, and of those with a shallow or localised carrier."]}, "run_times": {"this_property": ["Our DFT code, r²SCAN single point, 7 runs: from 12 s (25 atoms, 32 k-points) to 67 s (74 atoms, 1 k-point, spin-polarised, charged cell) on 4 vCPUs (Intel Xeon), summing to 4.8 min.", "Our DFT code, HSE06 single point with band energies (25 atoms, 25 k-points, bands at 2 k-points): 86 s on 16 vCPUs (AMD EPYC).", "Our DFT code, r²SCAN single point with band energies (25 atoms, 81 k-points, bands at 4 k-points): 24 s on 4 vCPUs (Intel Xeon 6975P-C).", "Our DFT code, r²SCAN DFPT Γ-point phonons, permittivity and Born charges with their ground state (25 atoms, 32 k-points, further k-points of its own for the field's response): 3.0 min on 4 vCPUs (AMD EPYC 9R45).", "pydefect, finite-size charge corrections, 16 runs: 2 to 3 s each on 4 vCPUs, summing to 41 s.", "Its runs, timed or not, include those on the perfect crystal, and any on an element, but not those behind its hull of competing phases."]}}